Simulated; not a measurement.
{"title": "AlCl₃ leaving (*Cl)(*O)(*OH)₂AlCl₂, on bare amorphous Al₂O₃ (after 3 HCl)", "sort": "desorption of a product", "process": "chemical etching, by neutral molecules or atoms in a vacuum, with no ions, light or solvent", "equation": "(*Cl)(*O)(*OH)₂AlCl₂ → the surface without it + AlCl₃(g)", "notation": "A star marks an atom that is bound to the rest of the solid, a dot a dangling bond, and (g) one molecule or atom in the gas.", "surface": "bare amorphous Al₂O₃. The surface had already been through *Al + *O + HCl(g) → *Al–Cl + *O–H. Then came *AlCl + *O + HCl(g) → *AlCl–Cl + *O–H. Then came *AlCl₂ + *O + HCl(g) → *AlCl₂–Cl + *O–H. Each earlier step gave the lowest such product that a search found, whatever its barrier. A freer search of one of those steps ended with another bond broken, and the search for this step didn't start from that form, whatever its energy.", "series": [{"series": "A surface atom desorbs with its end groups (the earlier steps: 3 × HCl on one cation; what leaves with it: Cl₃)", "what_changes": "the surface and its site", "here": "bare amorphous Al₂O₃; Al"}, {"series": "A surface atom desorbs with its end groups (the surface: bare amorphous Al₂O₃; the earlier steps: 3 × HX on one Al; what leaves with it: X₃; the atom: Al)", "what_changes": "the halogen X", "here": "Cl"}], "method": {"slab": "The slab was cut from a glass that the learned potential PET-MAD-S 1.6 quenched from the melt, and that r²SCAN+rVV10 relaxed to zero stress. Its lower part is held, and carries three split water molecules. That potential placed the water, and annealed the slab, and r²SCAN+rVV10 then chose among several forms. For this record DFT relaxed all but the 52 held atoms of the slab's 105 (Al₃₆H₉O₅₇Cl₃), in a periodic cell of 10.36 by 10.70 Å at 90° (1.11 nm²) that is 27.5 Å high. The cell's sides and the held atoms' places were set beforehand, with our DFT code, another plane-wave PAW code.", "dft": "Plane-wave PAW DFT in VASP 6.6.1, with a cutoff of 500 eV, the Γ point alone, Gaussian smearing of 0.01 eV and a dipole correction. Each gas is one molecule in a box, at the same cutoff. The PAW datasets are VASP's Al, Cl_h, H_GW and O_GW_new, whose projectors are applied in real space on slabs. Structures were converged on r²SCAN+rVV10's own forces, to 0.03 eV/Å unless a doubt says otherwise, by our optimiser, in which a learned potential only chooses the next point. Each energy is then a single point from a fresh start, with its total moment held at a whole number. Where a closed shell on a slab had orbitals that polarise easily, or a narrow gap, a start with opposed moments was tried too, and a triplet if that won, if the gap was narrow or, in r²SCAN+rVV10, if one atom had filled and empty levels close together. A molecule with a small gap was tried at other total moments. Other methods began from r²SCAN+rVV10's moments, and on a slab kept an open shell's total. The lowest state is given, and that search can miss a lower one. The values in HSE06-D3(BJ), rev-vdW-DF2 and RPBE are such single points on r²SCAN+rVV10's structures, and not those methods' own minima or saddles. RPBE has no dispersion term, so can put a state that dispersion binds, as it does a large adsorbed molecule, far too high. Short launches in RPBE start each run, seed its spins, and print the charges of r²SCAN+rVV10's orbitals, which they then hold still. Their energies and forces, of which VASP can warn, aren't used. HSE06's exact exchange is on VASP's coarser grid (PRECFOCK = Fast), which by an estimate puts about 1% of such cases off by 0.02 to 0.05 eV, or over 10% of a small value.", "search": "Paths were searched with the potential PET-MAD (PET-MAD-S 1.6, learned from r²SCAN without spin), with D3(BJ) added. From 1 choice of reacting atoms it relaxed 99 poses with the bonds half made, tried to climb from 5 of them to saddles, and drove the bonds from 10 other starts, and found 4 paths, repeats included. 3 of the lowest paths were then tried in DFT. The record gives the lowest, preferring those without side reactions. Each saddle has a negative curvature in DFT, and was followed down on both sides. A lower path, or another reaction altogether, may exist. Beside those counts, a second search from 27 new starts, with another learned potential, offered DFT two further paths. The lowest product was also sought by a second search, from new starts.", "zero_point_terms": "They are harmonic, from the vibrations of 17 atoms at and around the reacting bonds, with all the others held. DFT's are from central differences of 0.03 Å, which soften the turning of an X–H, so that a free H₂'s or HF's reads up to about 200i cm⁻¹. "}, "known_errors": ["This sort of step hasn't been checked against measurements. Where 17 saddles from the same search were set against experiments, mostly for small molecules on silicon and metals, r²SCAN+rVV10's energy from the gas was off by 0.38 eV on average (70% of their mean size), and too low in 16. These checks, and any counts of repeated searches, are from calculations in our DFT code, another code. The quickest 26 of 28 steps that were searched afresh in both codes had the same sort of outcome, though in one a search found only a part of the path. Their r²SCAN+rVV10 barriers and other energies differed by a mean 0.018 eV (under 2%), and by at most 0.05 eV but for two reaction energies (0.13 and 0.28 eV), whose searches probably found different products. The other 2 weren't compared.", "In a random 44 steps with a whole barrier, a harder search from another seed moved that by a mean 0.04 eV (3%), and lowered no highest saddle by over 0.05 eV, but in two it found only a barrier 0.3 or 0.5 eV (5 or 48%) higher. Of eight with a partial or stray path, it lowered one by 1.05 eV (75% of those barriers' mean). Of 11 with no barrier, it gave a saddle in one. ", "Energies are electronic ones, extrapolated to no smearing, with no zero-point, thermal or entropy terms and no spin–orbit coupling. They hold for this slab and coverage, and the slab's size wasn't varied for this case.", "A surface that earlier steps prepared may not be in its lowest form. "], "doubts": ["This is one patch of 1.1 nm² of one glass, whose sites differ from each other and from other patches'.", "Some of these results are doubtful; see the notes after them."], "reacting_bonds": {"mechanism_searched": "The reacting Al atom and its Cl₃ are drawn away from every atom that holds them. They may rest on others before they desorb.", "site_and_mechanism": "directly", "bonds_to_break": ["Al88–O61", "Al88–O71", "Al88–O82", "Cl100–Al73"]}, "outcome": "Two saddles were found on the path. The step's largest rise is from intermediate 1 to the products apart. The group first moves to another site (Al63–Cl104 and O69–Al88 formed), so the saddles are those of that move, and not of its leaving.", "values": [{"quantity": "barrier, for a move to another site"}, {"quantity": "reverse barrier, for a move to another site"}, {"quantity": "largest rise", "definition": "Each method's own largest rise from one state to a later one, between the reactants and the products, among the states that it calculated. In r²SCAN+rVV10 it's from intermediate 1 to the products apart.", "eV": {"r²SCAN+rVV10": 3.15, "HSE06-D3(BJ)": 3.15, "rev-vdW-DF2": 3.03, "RPBE": 2.05}, "agreement": "The slab's 3 methods with dispersion span 0.12 eV, or 4% of r²SCAN+rVV10's value.", "zero_point_term_to_add_eV": {"r²SCAN+rVV10": -0.05}}, {"quantity": "reaction energy"}, {"quantity": "reaction energy before anything leaves, for a move to another site"}, {"quantity": "desorption energy of what leaves", "definition": "The energy of the products apart less that of the path's end. It includes the surface's relaxation afterwards, and no barrier to it was searched for.", "eV": {"r²SCAN+rVV10": 2.49, "HSE06-D3(BJ)": 2.63, "rev-vdW-DF2": 2.25, "RPBE": 1.05}, "agreement": "The slab's 3 methods with dispersion agree on the sign, and span 0.38 eV, or 15% of r²SCAN+rVV10's value. RPBE, without dispersion, has the same sign as r²SCAN+rVV10.", "zero_point_term_to_add_eV": {"r²SCAN+rVV10": -0.03}}], "notes": ["Where two minima follow each other on the path, the saddle between them wasn't located. They can differ in conformation or in bonding.", "A separate search over sites and conformers found no product of this equation alone that lies more than 0.05 eV below this path's.", "No rate is given, since the barrier or the vibrations that were calculated don't support one."], "states": {"about": "All of these are r²SCAN+rVV10's, unless a key names another method. An atom's number is its place in the cell, and a bonded neighbour is any atom within about 1.3 times the sum of the covalent radii, which at a saddle can be a mere contact. Energies count from the surface before the step, with any arriving gas far away. An imaginary wavenumber is from DFT's curvature along a direction that the optimiser's model gave, so its size is roughly a lower limit. Stiff vibrations are the harmonic ones above 1300 cm⁻¹, of the atoms around the reacting bonds alone. A slab's gap and edges are those of the whole thin slab at its k-points, surface states and underside included, so they aren't the material's own. Where a molecule has no bound empty level, its LUMO is a state of its box. The dipole is the whole cell's, and is positive where its positive end is on top. Bader's charges are from VASP's smooth valence density, in basins that critic2 found, and in tests lay up to 0.23 e from those of our DFT code (about 6% of Si's, and 10% of H's). ", "in_order": [{"state": "the surface before the step", "is": "a minimum", "energy_eV": 0.0, "lengths_Å": {"Al88–O61": 1.94, "Al88–O71": 1.87, "Al88–O82": 1.99, "Cl100–Al73": 2.34}, "stiff_vibrations_per_cm": [3507, 3546], "bonded_neighbours_Å": {"O61": "Al80 1.74, Al54 1.76, Al88 1.94", "O71": "H101 0.97, Al89 1.79, Al88 1.87", "Al73": "O85 1.75, O76 1.87, O57 1.90, O82 1.93, Cl100 2.34", "O82": "H103 0.98, Al73 1.93, Al88 1.99, Al58 2.21", "Al88": "O71 1.87, O61 1.94, O82 1.99, Cl104 2.25, Cl102 2.35, Cl100 2.43", "Cl100": "Al73 2.34, Al88 2.43"}, "bader_charges_e": {"O61": -1.66, "O71": -1.52, "Al73": 2.49, "O82": -1.51, "Al88": 2.48, "Cl100": -0.82}, "gap_eV": {"r²SCAN+rVV10": 3.83, "HSE06-D3(BJ)": 4.69}, "band_edges_from_the_vacuum_eV": {"r²SCAN+rVV10": {"highest_filled": -7.68, "lowest_empty": -3.85}, "HSE06-D3(BJ)": {"highest_filled": -8.31, "lowest_empty": -3.62}}, "dipole_e_Å": -1.16, "angles_deg": {"Al88–O71–Al89": 140}}, {"state": "the path's start", "is": "a minimum", "energy_eV": 0.0, "lengths_Å": {"Al88–O61": 1.94, "Al88–O71": 1.87, "Al88–O82": 1.99, "Cl100–Al73": 2.34}}, {"state": "saddle 1", "is": "a saddle", "energy_eV": 0.16, "lengths_Å": {"Al88–O61": 1.93, "Al88–O71": 1.92, "Al88–O82": 2.04, "Cl100–Al73": 2.97}, "stiff_vibrations_per_cm": [3549, 3583], "bonded_neighbours_Å": {"O61": "Al54 1.74, Al80 1.74, Al88 1.93", "O71": "H101 0.97, Al89 1.80, Al88 1.92", "Al73": "O85 1.72, O76 1.81, O82 1.82, O57 1.85", "O82": "H103 0.98, Al73 1.82, Al88 2.04", "Al88": "O71 1.92, O61 1.93, O82 2.04, Cl100 2.27, Cl102 2.31, Cl104 2.32", "Cl100": "Al88 2.27"}, "bader_charges_e": {"O61": -1.66, "O71": -1.51, "Al73": 2.49, "O82": -1.52, "Al88": 2.48, "Cl100": -0.81}, "gap_eV": {"r²SCAN+rVV10": 3.42, "HSE06-D3(BJ)": 4.25}, "dipole_e_Å": -1.49}, {"state": "intermediate 1", "is": "a minimum", "energy_eV": -0.43, "lengths_Å": {"Al88–O61": 1.86, "Al88–O71": 1.86, "Al88–O82": 2.0, "Cl100–Al73": 3.71}, "stiff_vibrations_per_cm": [3627, 3715], "bonded_neighbours_Å": {"O61": "Al80 1.78, Al54 1.82, Al88 1.86", "O71": "H101 0.97, Al89 1.83, Al88 1.86", "Al73": "O85 1.72, O82 1.80, O57 1.80, O76 1.81", "O82": "H103 0.97, Al73 1.80, Al88 2.00", "Al88": "O61 1.86, O71 1.86, O82 2.00, Cl102 2.23, Cl104 2.30, Cl100 2.79", "Cl100": "Al80 2.14, Al88 2.79"}, "bader_charges_e": {"O61": -1.66, "O71": -1.49, "Al73": 2.49, "O82": -1.53, "Al88": 2.48, "Cl100": -0.81}, "gap_eV": {"r²SCAN+rVV10": 3.8, "HSE06-D3(BJ)": 4.67}, "dipole_e_Å": -1.24, "other_bonds_since_the_reactants": "O46–Al54 and Al80–Cl100 formed, and O46–Al80 and Al58–O82 parted"}, {"state": "intermediate 2", "is": "a minimum", "energy_eV": 0.39, "lengths_Å": {"Al88–O61": 1.86, "Al88–O71": 4.17, "Al88–O82": 3.82, "Cl100–Al73": 4.16}, "other_bonds_since_the_reactants": "Al63–Cl104, O69–Al88, Al80–O82 and Al80–Cl100 formed, and Al58–O82 parted"}, {"state": "saddle 2", "is": "a saddle", "energy_eV": 0.63, "lengths_Å": {"Al88–O61": 2.48, "Al88–O71": 4.6, "Al88–O82": 4.84, "Cl100–Al73": 4.99}, "stiff_vibrations_per_cm": [3606, 3902], "bonded_neighbours_Å": {"O61": "Al80 1.71, Al54 1.73", "O71": "H101 0.96, Al89 1.72", "Al73": "O85 1.71, O82 1.76, O57 1.81, O76 1.86", "O82": "H103 0.97, Al73 1.76, Al58 2.26", "Al88": "O69 1.86, Cl100 2.14, Cl102 2.17, Cl104 2.24", "Cl100": "Al88 2.14"}, "bader_charges_e": {"O61": -1.63, "O71": -1.47, "Al73": 2.48, "O82": -1.52, "Al88": 2.43, "Cl100": -0.8}, "gap_eV": {"r²SCAN+rVV10": 4.17, "HSE06-D3(BJ)": 5.03}, "dipole_e_Å": -1.1, "other_bonds_since_the_reactants": "Al63–Cl104 and O69–Al88 formed"}, {"state": "the path's end", "is": "a minimum", "energy_eV": 0.22, "lengths_Å": {"Al88–O61": 3.52, "Al88–O71": 5.41, "Al88–O82": 5.58, "Cl100–Al73": 6.19}, "stiff_vibrations_per_cm": [3302, 3910], "bonded_neighbours_Å": {"O61": "Al80 1.68, Al54 1.70", "O71": "H101 0.96, Al89 1.72", "Al73": "O85 1.71, O82 1.78, O57 1.81, O76 1.88", "O82": "H103 0.99, Al73 1.78, Al58 2.11", "Al88": "O69 1.83, Cl100 2.11, Cl102 2.11, Cl104 2.19", "Cl100": "Al88 2.11"}, "bader_charges_e": {"O61": -1.6, "O71": -1.45, "Al73": 2.48, "O82": -1.54, "Al88": 2.41, "Cl100": -0.81}, "gap_eV": {"r²SCAN+rVV10": 4.21, "HSE06-D3(BJ)": 5.27}, "dipole_e_Å": -0.92, "other_bonds_since_the_reactants": "Al63–Cl104 and O69–Al88 formed"}, {"state": "the surface after the step", "is": "a minimum", "stiff_vibrations_per_cm": [3213, 3903], "bonded_neighbours_Å": {"O61": "Al80 1.70, Al54 1.70", "O71": "H101 0.96, Al89 1.73", "Al73": "O85 1.72, O82 1.78, O57 1.80, O76 1.84", "O82": "H103 0.99, Al73 1.78, Al58 2.10"}, "bader_charges_e": {"O61": -1.61, "O71": -1.46, "Al73": 2.48, "O82": -1.55}, "gap_eV": {"r²SCAN+rVV10": 4.24, "HSE06-D3(BJ)": 5.29}, "band_edges_from_the_vacuum_eV": {"r²SCAN+rVV10": {"highest_filled": -6.79, "lowest_empty": -2.55}, "HSE06-D3(BJ)": {"highest_filled": -7.61, "lowest_empty": -2.32}}, "dipole_e_Å": -0.35}, {"state": "the leaving gas", "is": "a molecule of AlCl₃", "bonded_neighbours_Å": {"Al88": "Cl102 2.06, Cl104 2.07, Cl100 2.07", "Cl100": "Al88 2.07"}, "bader_charges_e": {"Al88": 2.35, "Cl100": -0.79}, "homo_lumo_gap_eV": {"r²SCAN+rVV10": 6.52, "HSE06-D3(BJ)": 7.16}}]}, "structures": {"about": "Positions in Å of the reacting groups and the atoms that hold them, with the vacuum along +z. The minima and saddles are r²SCAN+rVV10's. The slab is periodic in its plane, so two bonded atoms may be printed a cell apart.", "the path's start": "Al54 -0.13 4.88 13.69; O57 2.40 8.52 12.96; Al58 -0.19 8.94 13.02; O61 0.78 5.79 14.89; Al63 0.43 1.43 13.62; O69 3.01 3.92 14.92; O71 -1.62 6.71 15.98; Al73 2.60 8.38 14.85; O76 3.57 6.78 14.74; Al80 2.44 5.44 14.47; O82 0.67 8.32 14.98; O85 3.31 9.98 14.85; Al88 0.20 6.95 16.34; Al89 -2.72 5.64 15.06; Cl100 2.39 7.69 17.08; H101 -1.99 7.42 16.54; Cl102 -0.63 8.76 17.56; H103 0.42 9.11 15.51; Cl104 0.16 5.20 17.75", "saddle 1": "Al54 -0.13 4.85 13.70; O57 2.46 8.54 12.93; Al58 -0.23 8.97 12.96; O61 0.77 5.70 14.92; Al63 0.42 1.38 13.66; O69 3.05 3.92 14.92; O71 -1.54 6.69 15.98; Al73 2.69 8.37 14.75; O76 3.61 6.81 14.73; Al80 2.45 5.45 14.56; O82 0.93 8.23 15.22; O85 3.40 9.92 14.96; Al88 0.31 6.75 16.47; Al89 -2.68 5.63 15.09; Cl100 2.42 6.82 17.28; H101 -1.89 7.36 16.60; Cl102 -0.41 8.52 17.77; H103 0.67 8.98 15.79; Cl104 -0.10 4.89 17.80", "saddle 2": "Al54 -0.21 4.81 13.76; O57 2.58 8.55 12.82; Al58 -0.14 8.91 13.06; O61 0.82 5.44 15.01; Al63 0.48 1.34 13.76; O69 2.78 3.82 14.86; O71 -1.95 6.34 16.54; Al73 2.67 8.39 14.62; O76 3.54 6.76 14.86; Al80 2.41 5.47 14.39; O82 0.95 8.15 14.89; O85 3.51 9.83 15.00; Al88 1.78 3.64 16.42; Al89 -2.76 5.61 15.21; Cl100 3.31 4.48 17.65; H101 -2.17 7.20 16.88; Cl102 0.07 3.85 17.74; H103 0.60 7.34 15.29; Cl104 1.61 1.43 16.11", "the path's end": "Al54 -0.23 4.81 13.71; O57 2.59 8.52 12.81; Al58 -0.10 8.88 13.10; O61 0.76 5.63 14.81; Al63 0.48 1.35 13.73; O69 2.88 3.79 15.01; O71 -1.99 6.26 16.60; Al73 2.65 8.37 14.61; O76 3.52 6.72 14.89; Al80 2.38 5.40 14.44; O82 0.90 8.20 14.84; O85 3.51 9.80 14.99; Al88 2.44 3.16 16.68; Al89 -2.76 5.62 15.20; Cl100 4.25 2.82 17.69; H101 -2.10 7.16 16.92; Cl102 1.09 4.42 17.69; H103 0.61 7.29 15.07; Cl104 1.46 1.27 16.18"}, "notes_on_the_results": {"doubts": ["Al88–O71 and Al88–O82 parted between intermediate 1 and intermediate 2, where no saddle was located, so the saddles given are those of other parts of the step.", "Intermediate 2 lies 0.82 eV above intermediate 1. No path up to it was converged, so a higher saddle may lie there."]}, "run_times": ["search for the lowest product with the learned potential PET-MAD and D3(BJ), 5 runs (101 to 105 atoms): 277 to 518 s each on 16 vCPUs (AMD EPYC, Intel Xeon).", "r²SCAN+rVV10 relaxation in VASP, with the learned potential PET-MAD choosing the steps, 15 runs (99 to 105 atoms): 164 to 655 s each on 32 vCPUs (AMD EPYC, Intel Xeon).", "r²SCAN+rVV10 single point in VASP, after a rough start in RPBE, 22 runs (99 to 105 atoms): 145 to 1,794 s each on 32 vCPUs (AMD EPYC, Intel Xeon).", "r²SCAN+rVV10 relaxation of a molecule in VASP, with the learned potential PET-MAD choosing the steps, 3 runs (2 to 4 atoms): 57 to 208 s each on 8 vCPUs (AMD EPYC).", "r²SCAN+rVV10 single point of a molecule in VASP, after a rough start in RPBE, 3 runs (2 to 4 atoms): 91 to 135 s each on 8 vCPUs (AMD EPYC).", "relaxations with the learned potential PET-MAD and D3(BJ) (105 atoms): 189 s on 8 vCPUs (Intel Xeon).", "search for the step's paths with the learned potential PET-MAD and D3(BJ) (105 atoms): 2,125 s on 16 vCPUs (Intel Xeon).", "starts for a second search with the learned potential PET-MAD and D3(BJ) (105 atoms): 182 s on 8 vCPUs (Intel Xeon).", "searches for saddles and their ends with a learned potential, and not DFT (105 atoms): 131 s on one shared H100.", "single points on a second search's paths with the learned potential PET-MAD and D3(BJ) (105 atoms): 90 s on 4 vCPUs (Intel Xeon).", "r²SCAN+rVV10 search for saddles and their ends in VASP, with the learned potential PET-MAD choosing the steps (105 atoms): 5,577 s on 32 vCPUs (AMD EPYC).", "first guesses at the step's saddles with the learned potential PET-MAD and D3(BJ) (105 atoms): 270 s on 16 vCPUs (AMD EPYC).", "relaxations with a learned potential, and not DFT (101 atoms): 22 s on one shared H100.", "checks of the proposed structures with the learned potential PET-MAD and D3(BJ) (105 atoms): 49 s on 8 vCPUs (AMD EPYC).", "rev-vdW-DF2 single point of a molecule in VASP, after a rough start in RPBE (4 atoms): 45 s on 8 vCPUs (AMD EPYC).", "RPBE single point of a molecule in VASP, after a rough start in RPBE (4 atoms): 24 s on 8 vCPUs (AMD EPYC).", "HSE06-D3(BJ) single point of a molecule in VASP, after a rough start in RPBE (4 atoms): 31 s on 8 vCPUs (AMD EPYC).", "rev-vdW-DF2 single point in VASP, after a rough start in RPBE, 6 runs (101 to 105 atoms): 130 to 183 s each on 16 vCPUs (AMD EPYC, Intel Xeon).", "RPBE single point in VASP, after a rough start in RPBE, 6 runs (101 to 105 atoms): 115 to 253 s each on 16 vCPUs (AMD EPYC, Intel Xeon).", "HSE06-D3(BJ) single point in VASP, after a rough start in RPBE, 6 runs (101 to 105 atoms): 262 to 410 s each on 32 vCPUs (AMD EPYC, Intel Xeon).", "r²SCAN+rVV10 force constants by finite differences in VASP, 6 runs (101 to 105 atoms): 3,598 to 8,487 s each on 32 vCPUs (AMD EPYC, Intel Xeon).", "r²SCAN+rVV10 force constants by finite differences in VASP (4 atoms): 582 s on 8 vCPUs (AMD EPYC)."]}